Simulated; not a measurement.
{"formula": "Cs2CuMnCl6", "space_group": "P4/nmm", "property": "phonon spectrum", "method": {"name": "harmonic phonons by finite displacements in r²SCAN+U+rVV10", "program": "The DFT code for the forces and phonopy 4.13 for the interpolation, with our own scripts for the force constants and sums", "known_error": "In our tests of r²SCAN on magnetic insulators, mostly with a U, the highest optical frequency at Γ, without any longitudinal shift, was typically 1% from the measured one and at worst 35% (17 crystals), and the entropy, which lacks the spins' part, up to 22% too low (4)."}, "notes": ["The force constants are from frozen waves at 6 distinct wavevectors, on a superlattice that is at least 13 Å across.", "Its magnetic state has less symmetry than its space group, as has any distortion that comes with it, which can split modes, and where it makes two kinds of one named point, the softer is listed.", "The LO–TO splitting is from Born charges and ε∞ found by perturbation theory with PBEsol+U, on the crystal as relaxed in PBEsol+U, with a U of 7 eV on Cu and 3.9 eV on Mn, so the longitudinal modes and the highest frequency are less sure than the rest.", "The optical frequencies at Γ are without the shift of the longitudinal modes.", "The sums over the modes are given whether or not the crystal survives to each temperature, and leave out anharmonicity, thermal expansion and the spins' part.", "The forces are those of its calculated ferrimagnetic order at 0 K.", "An instability between the calculated wavevectors could be missed, as could a weak one to a uniform strain.", "The Debye temperature is that of a Debye spectrum with the same mean frequency, and can lie far from the usual one, which rests on the sound waves.", "The dispersion's lines are in the reciprocal axes of the conventional cell, and run from Γ up to the wave that doubles the primitive cell. A point with * is interpolated, which is least sure for the lowest branches, and can make a real mode imaginary. At ζ = 0 the longitudinal modes have their shift for that direction. The moments make some equivalent directions unlike. Each line is only one of those, and its indices don't say which.", "The remaining notes are on the crystal's structure and ground state.", "r²SCAN binds monovalent Cu in halides too weakly against divalent Cu and the metal, by 0.3 to 0.5 eV for each Cu atom in our tests against measurement. So it makes the real CuCl, CuBr and CuI unstable, and halides with less Cu too stable.", "r²SCAN+U+rVV10 can choose the wrong magnetic order, or give one to a crystal that really has none."], "caution": "The crystal's structure or ground state is in some doubt; see the notes after the results.", "values": {"has_imaginary_modes": false, "highest_frequency_cm-1": 319, "optical_frequencies_at_gamma_cm-1": [51, 53, 53, 53, 53, 58, 58, 58, 59, 66, 68, 69, 69, 71, 72, 76, 76, 86, 86, 88, 109, 110, 110, 112, 113, 125, 125, 125, 125, 134, 134, 135, 137, 138, 138, 139, 142, 142, 146, 154, 154, 174, 174, 174, 175, 175, 176, 185, 231, 259, 259, 259, 259, 262, 277, 302, 305], "highest_longitudinal_frequency_at_gamma_cm-1": 319, "frequencies_at_zone_boundary_cm-1": {"Z": [32, 32, 32, 32, 43, 44, 58, 58, 58, 58, 59, 59, 66, 66, 67, 67, 73, 73, 73, 73, 97, 97, 98, 98, 109, 110, 111, 111, 125, 125, 125, 125, 136, 136, 136, 136, 136, 136, 145, 145, 149, 149, 149, 149, 174, 174, 174, 174, 175, 175, 213, 214, 259, 259, 259, 259, 268, 268, 315, 315], "X": [42, 42, 46, 46, 52, 52, 56, 56, 59, 59, 70, 70, 74, 74, 83, 83, 87, 87, 89, 89, 96, 96, 106, 106, 110, 110, 112, 112, 117, 117, 120, 120, 125, 125, 137, 137, 147, 147, 149, 149, 153, 153, 157, 157, 166, 166, 168, 168, 181, 181, 201, 201, 245, 245, 265, 265, 280, 280, 302, 302], "R": [47, 47, 49, 49, 49, 49, 50, 50, 61, 61, 67, 67, 75, 75, 86, 86, 87, 87, 88, 88, 99, 99, 102, 102, 105, 105, 115, 115, 118, 118, 119, 119, 129, 129, 132, 132, 146, 146, 149, 149, 151, 151, 158, 158, 167, 167, 168, 168, 181, 181, 209, 209, 245, 245, 256, 256, 279, 279, 308, 308], "M": [50, 50, 52, 52, 57, 57, 61, 61, 65, 65, 71, 71, 78, 78, 78, 78, 87, 87, 88, 88, 88, 88, 106, 106, 111, 111, 122, 122, 123, 123, 127, 127, 135, 135, 138, 138, 140, 140, 142, 142, 158, 158, 158, 158, 162, 162, 170, 170, 174, 174, 217, 217, 251, 251, 257, 257, 257, 257, 301, 301], "A": [54, 54, 54, 54, 54, 54, 62, 62, 63, 63, 64, 64, 79, 79, 82, 82, 82, 82, 92, 92, 99, 99, 99, 99, 106, 106, 117, 117, 125, 125, 125, 125, 130, 130, 137, 137, 137, 137, 152, 152, 152, 152, 158, 158, 171, 171, 172, 172, 172, 172, 228, 228, 235, 235, 257, 257, 257, 257, 304, 304]}, "dispersion_cm-1": {"(ζ, 0, 0)": {"ζ = 0": [0, 0, 0, 51, 53, 53, 53, 53, 58, 58, 58, 59, 66, 68, 69, 69, 71, 72, 76, 76, 86, 86, 88, 109, 110, 110, 112, 113, 125, 125, 125, 127, 134, 135, 137, 138, 138, 139, 142, 142, 146, 150, 154, 154, 174, 174, 174, 175, 176, 176, 185, 231, 259, 259, 259, 262, 265, 277, 302, 305], "ζ = 1/4*": [25, 26, 44, 48, 53, 54, 57, 58, 58, 59, 61, 67, 68, 68, 74, 74, 79, 82, 83, 84, 89, 90, 95, 100, 105, 110, 113, 121, 121, 122, 126, 126, 126, 128, 130, 141, 143, 144, 150, 152, 153, 154, 156, 159, 166, 168, 170, 172, 172, 176, 191, 216, 253, 253, 261, 266, 274, 279, 302, 303], "ζ = 1/2": [42, 42, 46, 46, 52, 52, 56, 56, 59, 59, 70, 70, 74, 74, 83, 83, 87, 87, 89, 89, 96, 96, 106, 106, 110, 110, 112, 112, 117, 117, 120, 120, 125, 125, 137, 137, 147, 147, 149, 149, 153, 153, 157, 157, 166, 166, 168, 168, 181, 181, 201, 201, 245, 245, 265, 265, 280, 280, 302, 302]}, "(ζ, ζ, 0)": {"ζ = 0": [0, 0, 0, 51, 53, 53, 53, 53, 58, 58, 58, 59, 66, 68, 69, 69, 71, 72, 76, 76, 86, 86, 88, 109, 110, 110, 112, 113, 125, 125, 125, 127, 134, 135, 137, 138, 138, 139, 142, 142, 146, 150, 154, 154, 174, 174, 174, 175, 176, 176, 185, 231, 259, 259, 259, 262, 265, 277, 302, 305], "ζ = 1/4*": [33, 45, 45, 56, 57, 58, 58, 59, 59, 60, 62, 66, 71, 73, 78, 79, 85, 86, 87, 88, 89, 98, 98, 102, 105, 111, 112, 118, 119, 124, 125, 127, 131, 132, 136, 140, 141, 141, 146, 150, 154, 156, 159, 160, 166, 166, 167, 173, 174, 178, 200, 208, 257, 258, 260, 260, 270, 276, 302, 302], "ζ = 1/2": [50, 50, 52, 52, 57, 57, 61, 61, 65, 65, 71, 71, 78, 78, 78, 78, 87, 87, 88, 88, 88, 88, 106, 106, 111, 111, 122, 122, 123, 123, 127, 127, 135, 135, 138, 138, 140, 140, 142, 142, 158, 158, 158, 158, 162, 162, 170, 170, 174, 174, 217, 217, 251, 251, 257, 257, 257, 257, 301, 301]}, "(0, 0, ζ)": {"ζ = 0": [0, 0, 0, 51, 53, 53, 53, 53, 58, 58, 58, 59, 66, 68, 69, 69, 71, 72, 76, 76, 86, 86, 109, 109, 110, 110, 112, 113, 125, 125, 125, 125, 134, 134, 135, 137, 138, 138, 139, 142, 142, 154, 154, 154, 174, 174, 174, 175, 175, 176, 185, 231, 259, 259, 259, 259, 262, 277, 305, 319], "ζ = 1/4*": [17, 17, 24, 45, 45, 52, 57, 57, 58, 58, 58, 59, 66, 68, 68, 69, 71, 71, 75, 75, 90, 90, 106, 106, 109, 110, 111, 112, 125, 125, 125, 125, 135, 135, 135, 136, 137, 137, 141, 144, 144, 150, 153, 153, 174, 174, 174, 175, 175, 176, 196, 227, 259, 259, 259, 259, 263, 274, 309, 318], "ζ = 1/2": [32, 32, 32, 32, 43, 44, 58, 58, 58, 58, 59, 59, 66, 66, 67, 67, 73, 73, 73, 73, 97, 97, 98, 98, 109, 110, 111, 111, 125, 125, 125, 125, 136, 136, 136, 136, 136, 136, 145, 145, 149, 149, 149, 149, 174, 174, 174, 174, 175, 175, 213, 214, 259, 259, 259, 259, 268, 268, 315, 315]}}, "density_of_states": {"bin_width_cm-1": 20, "percent_of_modes": [0, 2, 13, 11, 13, 9, 13, 11, 11, 1, 3, 0, 6, 4, 0, 3]}, "mean_frequency_cm-1": 133, "mean_frequency_by_element_cm-1": {"Cs": 65, "Cu": 137, "Mn": 151, "Cl": 152}, "debye_temperature_of_the_mean_frequency_K": 255, "widest_gap_cm-1": 21, "branch_groups": [{"branches": 58, "range_cm-1": [0, 280], "kinetic_energy_percent": {"Cl": 60, "Cs": 21, "Cu": 10}}, {"branches": 2, "range_cm-1": [301, 319], "kinetic_energy_percent": {"Mn": 50, "Cl": 49}}], "zero_point_energy_meV_per_atom": 24.7, "vibrational_free_energy_meV_per_atom": {"50 K": 24, "100 K": 18, "200 K": -7, "298 K": -43, "600 K": -198, "1000 K": -463}, "vibrational_entropy_J_per_K_mol_atoms": {"50 K": 6.1, "100 K": 16.2, "200 K": 30.7, "298 K": 40.0, "600 K": 57.1, "1000 K": 69.7}, "isochoric_heat_capacity_J_per_K_mol_atoms": {"50 K": 10.6, "100 K": 18.3, "200 K": 22.8, "298 K": 23.9, "600 K": 24.7, "1000 K": 24.8}, "isochoric_specific_heat_at_298_K_J_per_g_K": 0.401, "mean_on_site_force_constant_N_per_m": {"Cs": 36, "Cu": 93, "Mn": 92, "Cl": 56}, "rms_displacement_along_one_axis_at_298_K_Å": {"Cs": 0.131, "Cu": 0.131, "Mn": 0.112, "Cl": 0.13}, "rms_displacement_along_one_axis_at_0_K_Å": {"Cs": 0.046, "Cu": 0.053, "Mn": 0.051, "Cl": 0.062}, "rms_displacement_by_axis_at_298_K_Å": {"Cs": {"c": 0.138, "perpendicular to c": 0.127}, "Cu": {"c": 0.183, "perpendicular to c": 0.095}, "Mn": {"c": 0.106, "perpendicular to c": 0.114}, "Cl": {"c": 0.139, "perpendicular to c": 0.125}}}, "structure": {"origin_choice": 2, "cell": {"a": 6.958, "c": 10.555}, "sites": [["Cs", "2a", 0.75, 0.25, 0], ["Cs", "2b", 0.75, 0.25, 0.5], ["Cu", "2c", 0.25, 0.25, 0.2492], ["Mn", "2c", 0.25, 0.25, 0.7501], ["Cl", "2c", 0.25, 0.25, 0.5244], ["Cl", "2c", 0.25, 0.25, 0.976], ["Cl", "8j", 0.014, 0.014, 0.2498]], "relaxed_in": "r²SCAN+U+rVV10 (U = 1.7 eV on Mn)", "starting_structure": "a calculated one from the Alexandria database"}, "ground_state": {"method": "r²SCAN+U+rVV10", "program": "dft", "energy_above_hull_meV_per_atom": 7, "magnetic_order": "ferrimagnetic"}, "notes_on_the_results": {"notes": ["The zone's boundary is listed only where a wave doubles the cell. The softest mode there has 50% of its kinetic energy on Cs and 31% on Cl, and moves the atoms mostly perpendicular to c. Cs moves furthest.", "The remaining notes are on the crystal's structure and ground state.", "The crystal's structure is within 0.1 Å of space group I4/mmm.", "The crystal's relaxation began in space group I4/mmm with 10 atoms in the primitive cell, and didn't keep that symmetry.", "The gap depends on the magnetic order: on the k-points of the final runs in r²SCAN+U+rVV10, an order with opposed spins at +5.7 meV per Mn has a gap about 0.4 eV wider than the given order's.", "The crystal has moments on Cu, which has no U, and in our tests on such compounds the gap in r²SCAN+U+rVV10 was typically a third of HSE06's."]}, "run_times": {"this_property": ["r²SCAN+U+rVV10 single point, 83 runs (spin-polarised): from 2.0 min (40 atoms, 64 k-points) to 14 min (80 atoms, 32 k-points) on 16 vCPUs, summing to 8.4 h.", "PBEsol+U single point, 3 runs (40 atoms, spin-polarised): from 16 s (16 k-points) to 77 s (64 k-points) on 16 vCPUs (Intel Xeon), summing to 1.9 min.", "PBEsol+U single point (10 atoms, 144 k-points, spin-polarised): 29 s on 4 vCPUs (Intel Xeon).", "PBEsol+U search for the lowest filling of the orbitals (40 atoms, 9 k-points, spin-polarised, light settings): 81 s on 4 vCPUs (Intel Xeon).", "PBEsol+U relaxation, 2 runs (40 atoms, spin-polarised): 41 s (36 k-points, 3 steps) and 54 s (18 k-points, 7 steps) on 16 vCPUs (Intel Xeon).", "PBEsol+U single point with band energies (10 atoms, 144 k-points, bands at 62 k-points, spin-polarised): 25 s on 16 vCPUs (Intel Xeon).", "PBEsol+U single point with band energies, 2 runs (10 atoms, 144 k-points, spin-polarised): 20 s (bands at 7 k-points) and 38 s (bands at 15 k-points) on 4 vCPUs (Intel Xeon).", "PBEsol+U DFPT permittivity and Born charges with their ground state (10 atoms, 144 k-points, 10×10×10 k-mesh for the density and further k-points of its own for the field's response, spin-polarised): 2.0 min on 32 vCPUs (Intel Xeon).", "phonopy, phonon spectrum and thermal properties from given force constants (20 atoms): 4 s on 4 vCPUs (AMD EPYC).", "phonopy, phonon density of states from given force constants (20 atoms): 3 s on 4 vCPUs (AMD EPYC).", "phonopy, phonon dispersion from given force constants (20 atoms): 2 s on 4 vCPUs (AMD EPYC).", "Together these used 137 vCPU-hours."]}}